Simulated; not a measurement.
{"formula": "BaSrCa14", "space_group": "Amm2", "property": "magnetic ground state among collinear orders", "method": {"name": "r²SCAN", "program": "dft", "known_error": "On metals with no moment on V to Ni or in an f shell in our tests, it told rightly whether a magnet has a net moment or is an antiferromagnet in 4 of 7, gave moments to 7 of 18 that have no magnetic order, and made weak magnets' moments several times too large. Its competing phases and elements may have used any of our builds. Put on one zero, their energies agreed within 0.13 meV per atom in nine of ten, but about one magnetic run in fifty ended in another state."}, "notes": ["The moments are spins alone, and a site's is that within a sphere whose radius is about 0.4 of its atom's shortest bond.", "A label such as Ca1 counts that element's sites, in the structure's order.", "The polarisation is averaged over about 0.1 eV."], "caution": "Some of these results are doubtful; see the notes after them.", "structure": {"cell": {"a": 13.035, "b": 8.002, "c": 13.886}, "sites": [["Ba", "2a", 0, 0, 0], ["Sr", "2a", 0, 0, 0.4997], ["Ca", "2b", 0.5, 0, 0.3318], ["Ca", "2b", 0.5, 0, 0.8311], ["Ca", "4c", 0.2505, 0, 0.6677], ["Ca", "4c", 0.2533, 0, 0.1683], ["Ca", "4d", 0, 0.2503, 0.751], ["Ca", "4e", 0.5, 0.2489, 0.5839], ["Ca", "8f", 0.2577, 0.2488, 0.4151]], "relaxed_in": "r²SCAN", "starting_structure": "a calculated one from the Alexandria database"}, "values": {"magnetic_order": "ferromagnetic", "kind_of_order_is_decided_in_this_method": true, "net_moment_μB_per_formula_unit": 1.77, "magnetisation_T": 0.029, "site_moments_μB": {"Ca1": 0.11, "Ca2": 0.1, "Ca3": 0.06, "Ca4": 0.05, "Ca6": 0.09, "Ca7": 0.04}, "spin_polarisation_at_fermi_level_percent": 2, "list_of_orders": [{"order": "parallel spins", "energy_meV_per_magnetic_atom": -3.4}, {"order": "no moments", "energy_meV_per_magnetic_atom": 30}]}, "ground_state": {"method": "r²SCAN", "program": "dft", "energy_above_hull_meV_per_atom": 12}, "notes_on_the_results": {"notes": ["By their coarse meshes of k-points, the list's energies can be several meV off.", "DFT often gives a metal weak moments that the real one lacks, so this one's may not be real.", "This is the lowest state found from seven collinear starts. The list's distances and energies, per magnetic atom, are from rougher runs with fewer k-points, on the structure relaxed from parallel spins. With the two compared states relaxed and with the full k-points, the best other state lies 30 meV per magnetic atom higher. Most of the moment lies outside the spheres of the atoms that count as magnetic, so these energies aren't couplings between those atoms' spins. The atoms that count as magnetic here are 3/7 of the Ca."]}}